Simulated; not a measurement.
{"formula": "BaLaAuSeS2", "space_group": "Cmcm", "property": "point defect", "of": {"defect": "S on Se's site"}, "method": {"name": "r²SCAN+rVV10 supercell at one k-point, searched from several starting structures in PBEsol, corrected for its size, and set against HSE06's band edges", "program": "VASP 6.6.1, with our DFT code for the band edges and the permittivity, and pydefect 0.10.1 for the correction"}, "notes": ["Charges from +2 to −2 were calculated, in a supercell of 60 atoms whose images lie 10.9 Å apart. There, at one mean-value k-point, away from Γ, VASP relaxed 17 defect structures with PBEsol, and then, with r²SCAN+rVV10, the best at each charge that the defect held. A relaxation stops, often at its first step in the second functional, once it is predicted to gain under 4 meV more in the first or 8 meV in the second, and that gain is counted. One that runs out of steps may have up to 50 meV left. The size correction (after Kumagai and Oba) uses a static permittivity of 12.2 to 19.1 by axis.", "An electron that might trap itself beside it wasn't sought. Only the nearest neighbours are listed, so longer bonds may be left out.", "The remaining notes are on the crystal's structure and ground state.", "The gap in r²SCAN+rVV10 is typically 20 to 30% too narrow, by our tests."], "caution": "Some of these results are doubtful; see the notes after them.", "structure": {"cell": {"a": 4.231, "b": 13.939, "c": 10.941}, "sites": [["Ba", "4c", 0, 0.2414, 0.25], ["La", "4a", 0, 0, 0], ["Au", "4c", 0, 0.5334, 0.25], ["Se", "4c", 0, 0.9139, 0.25], ["S", "8f", 0, 0.3636, 0.5637]], "relaxed_in": "r²SCAN+rVV10", "starting_structure": "a calculated one from the Open Quantum Materials Database"}, "values": {"stable_charges": null, "transition_levels": null, "formation_energy_with_fermi_level_at_valence_band_top_eV": null, "formation_energy_with_fermi_level_in_mid_gap_eV": null}, "ground_state": {"method": "r²SCAN+rVV10", "program": "our DFT code", "energy_above_hull_meV_per_atom": 44, "magnetic_order": "none"}, "notes_on_the_results": {"notes": ["The band edges are HSE06's, by our DFT code, 2.4 eV apart. Aligned by the mean electrostatic potential, HSE06's valence-band top lies 0.32 eV below r²SCAN+rVV10's, and its conduction-band bottom 0.15 eV above r²SCAN+rVV10's, whose gap is 1.95 eV with the supercell's settings. These values leave out spin–orbit coupling, which narrows the ground state's gap by 0.02 eV. Unless it is said below, a deep level stays put while those edges move, so its depth changes by that edge's shift.", "The defect's levels aren't settled, since at a charge of +2 the whole cell rearranged. Started from the same rearrangement, the perfect supercell gains nothing that matters in PBEsol, so the rearrangement is the defect's own, and reaches too far for this cell.", "The study goes on without counting those runs of the defect, so none of the numbers below is settled. That leaves no calculated state at a charge of +2, though one there may be stable. It may lie far lower, so any formation energy below may be far too high, and any charge beyond those that were calculated is a guess. The states that are counted give no level in the gap.", "At a charge of 0, it has 2 Au at 2.58 Å, 2 La at 2.91 Å and 2 Ba at 3.17 Å, where Se had 2 Au at 2.69 Å, 2 La at 2.99 Å and 2 Ba at 3.20 Å.", "Formation energy, not settled: −0.10 eV with the Fermi level in mid-gap (−0.10 eV at the valence-band top and −0.10 eV at the conduction-band bottom), under the conditions of growth that favour the defect most, with chemical potentials, counted from the elements at 0 K, of −0.38 eV for S and −0.22 eV for Se, in equilibrium with elemental Au, solid BaSe from the Materials Project, solid LaS₂ from the Materials Project, solid BaAu₂S₂ and solid BaLa₂S₄ from the Materials Project. Where the energy is below zero, the defect would form until it had moved the Fermi level. These energies put the crystal 44 meV per atom above its competing phases of other formulas, so it is taken as level with them, which narrows the chemical potentials' range or fixes them.", "Much of the conduction-band bottom lies on La, whose 4f levels r²SCAN+rVV10 misplaces, so the defect's levels are less sure than usual.", "These further numbers aren't settled. A state at a charge of +2 isn't counted, since the whole cell rearranged. If it is counted, then by r²SCAN+rVV10's own states, at +2 and 0, the uncounted state at a charge of +2 misses being stable by 1.28 eV."], "on_the_method": {"known_error": "This sort of defect wasn't checked systematically, but donors' levels deeper than 0.1 eV were 0.4 eV from measured ones on average, and anion vacancies' 0.6 eV; formation energies were 0.5 eV off for Schottky and Frenkel pairs, nearly all in halides, and a like calculation of neutral oxygen vacancies was 0.8 eV off."}}, "run_times": {"this_property": ["Our DFT code, r²SCAN single point, 2 runs (12 atoms): 14 s (48 k-points) and 22 s (144 k-points) on 4 vCPUs (AMD EPYC).", "Our DFT code, r²SCAN single point with band energies (12 atoms, 48 k-points, bands at 52 k-points): 9 s on 16 vCPUs (AMD EPYC).", "Our DFT code, r²SCAN single point with band energies, 2 runs (12 atoms, 48 k-points, bands at 8 k-points): 10 to 19 s each on 4 vCPUs (AMD EPYC).", "Our DFT code, HSE06 single point with band energies (12 atoms, 48 k-points, bands at 2 k-points): 3.4 min on 16 vCPUs (AMD EPYC).", "Our DFT code, r²SCAN single point with band energies (12 atoms, 81 k-points, bands at 4 k-points): 12 s on 4 vCPUs (AMD EPYC).", "Our DFT code, r²SCAN DFPT Γ-point phonons, permittivity and Born charges with their ground state (12 atoms, 81 k-points, further k-points of its own for the field's response): 57 s on 16 vCPUs (AMD EPYC).", "pydefect, finite-size charge corrections, 14 runs: 2 to 3 s each on 4 vCPUs, summing to 36 s.", "Its runs, timed or not, include those on the perfect crystal, and any on an element, but not those behind its hull of competing phases."]}}